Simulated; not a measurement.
{"material": "P2₁/m HfTe₃(001) on Fm-3m NbN(100)", "family": "joints between two conductors", "design": {"substrate": "NbN", "film": "HfTe3", "fit": 1}, "method": "One abrupt interface between two stoichiometric slabs in vacuum, at 0 K, with the film strained to the substrate. Indices are on the axes of each space group's standard setting. Each crystal was relaxed beforehand in r²SCAN+rVV10 in VASP. The learned potential PET-MAD ranked its faces and endings, and with D3 chose the arrangement, and but for magnetic metals and some other magnets set the film's thinning and inner displacements and each slab's far face, which DFT holds as they are. r²SCAN+rVV10 in our DFT code (PAW, 480 eV, dipole correction) relaxed up to 6 Å on each side of the interface, and the same atoms of each slab alone, for up to three pairs of endings. The values are those of the pair with the highest work of separation less the cost of its two cuts, which is the potential's less what the bare slabs gain in DFT.", "check_against_measurements": {"summary": "The works were compared with published values for 30 pairs. The 6 pairs of solid elements, whose values rest on estimated surface energies, were 0.27 J/m² off (root mean square), but the 24 of a metal on a carbide, nitride or boride, mostly measured as liquid drops and then raised by 28% (the median by which the solid metals' calculated surface energies exceed their liquids' measured surface tensions), were 1.3 J/m² too high on average, and their differences hardly beat predicting none (1.15 against 1.26 J/m²). The work functions of 41 faces, nearly all of elements, were 0.31 eV off, and 0.11 eV too low on average. Works between other compounds, and the distance, are unchecked. About a fifth of the library was added after this comparison: most of its magnets, ordered alloys and semimetals, every crystal of over 24 atoms, and those with Pr, Nd or a noble gas.", "properties": {"work of separation": {"bar": "missed, with an error in a change of 1.18 J/m², against a bar of 0.45 and 1.44 for predicting no change", "least_change_taken_as_resolved": "1.45 J/m²"}, "contact potential": {"bar": "missed, with an error in a change of 0.41 eV, against a bar of 0.30 and 0.82 for predicting no change", "least_change_taken_as_resolved": "0.45 eV"}}}, "warnings": ["Nothing tests how far the two crystals would react in time, or whether this interface could be grown. Other faces, endings or oxygen contents can give very different values."], "substrate": {"formula": "NbN", "space_group": "Fm-3m", "lattice_lengths_A": [4.404, 4.404, 4.404], "face": "(100)", "cells_in_the_ending": 1, "outer_planes_before_relaxing": "NbN, NbN at 2.2 Å", "on_the_relaxed_bare_face": "each element's outermost atom lies at a depth of 0.0 Å for N and 0.3 Å for Nb", "bare_work_function_eV": 3.14}, "film": {"formula": "HfTe3", "space_group": "P2_1/m", "lattice_lengths_A": [5.902, 3.93, 10.174], "face": "(001)", "cells_in_the_ending": 1, "outer_planes_before_relaxing": "Te₂, Hf at 1.7 Å, Te at 2.8 Å", "on_the_relaxed_bare_face": "each element's outermost atom lies at a depth of 0.0 Å for Te and 1.7 Å for Hf", "note": "The lattice lengths are the unstrained crystal's, and the bare levels the strained film's.", "bare_work_function_eV": 5.03}, "fit": "5 cells of HfTe₃(001) on 12 of NbN(100), with [1-20] along [01-2], in 116.4 Å² and 224 atoms; the film is strained by +0.2% and +0.1% in the plane and +0.0% along its normal", "values": {"work_of_separation_J_per_m2": 1.06, "shortest_distance_across_A": 3.02, "contact_potential_eV": 1.89}, "standard_errors": {}, "definitions": {"work_of_separation_J_per_m2": "The energy to part the interface into two relaxed slabs, with the film still strained.", "shortest_distance_across_A": "The shortest distance between an atom of the substrate and one of the film.", "contact_potential_eV": "The film's work function less the substrate's, on the bare faces that join."}, "search": ["the learned potential PET-MAD, with D3's dispersion, relaxed 32 placings, and has a work of separation of 1.06 J/m² for this one", "NbN ends, before relaxing and in one cell of its face, in NbN, NbN at 2.2 Å", "HfTe₃ ends, before relaxing and in one cell of its face, in Te₂, Hf at 1.7 Å, Te at 2.8 Å"], "other_endings": [], "bonding": "shortest distance across 3.02 Å (Te–Nb, the film's atom first); contacts within 1.17 times their covalent radii and 0.7 Å of both atoms' shortest: Te–Nb 8.6 per nm² at 3.02–3.42 Å", "structure": {"cell_A": [[3.114, 9.343, 0.0], [-12.457, 0.0, 0.0], [0.0, 0.0, 44.8]], "symbols": "Nb N Nb N Nb N Nb N Nb N Nb N Nb N Nb N Nb N Nb N Nb N Nb N Nb N Nb N Nb N Nb N Nb N Nb N Nb N Nb N Nb N Nb N Nb N Nb N Nb N Nb N Nb N Nb N Nb N Nb N Nb N Nb N Nb N Nb N Nb N Nb N Nb N Nb N Nb N Nb N Nb N Nb N Nb N Nb N Nb N Nb N Nb N Nb N Nb N Nb N Nb N Nb N Nb N Nb N Nb N Nb N Nb N Nb N Nb N Nb N Nb N Nb N Nb N Nb N Nb N Nb N Nb N Nb N Nb N Nb N Nb N Nb N Te Te Hf Te Te Hf Te Te Te Te Hf Te Te Hf Te Te Te Te Hf Te Te Hf Te Te Te Te Hf Te Te Hf Te Te Te Te Hf Te Te Hf Te Te Te Te Hf Te Te Hf Te Te Te Te Hf Te Te Hf Te Te Te Te Hf Te Te Hf Te Te Te Te Hf Te Te Hf Te Te Te Te Hf Te Te Hf Te Te", "substrate_atoms": 144, "positions_from_the_learned_potential_A": [[-7.78, 1.56, 7.29], [-9.34, 0.0, 7.02], [-9.34, 0.0, 9.21], [-7.78, 1.56, 9.4], [-7.79, 1.56, 11.57], [-9.34, 0.0, 11.57], [-9.34, 0.19, 13.74], [-7.58, 1.54, 13.73], [-7.91, 1.53, 15.94], [-6.25, 9.21, 15.94], [-9.4, 0.15, 18.04], [-7.71, 1.57, 18.1], [-7.78, 4.67, 7.29], [-9.34, 3.12, 7.02], [-9.34, 3.12, 9.21], [-7.78, 4.67, 9.4], [-7.79, 4.67, 11.57], [-9.34, 3.11, 11.57], [-9.32, 2.94, 13.73], [-7.75, 4.49, 13.76], [-7.73, 4.81, 16.0], [-9.29, 3.26, 15.91], [-9.29, 3.03, 17.97], [-7.7, 4.58, 18.17], [-7.78, 7.79, 7.29], [-9.34, 6.23, 7.02], [-9.34, 6.23, 9.21], [-7.78, 7.79, 9.4], [-7.79, 7.79, 11.57], [-9.34, 6.23, 11.57], [-9.14, 6.23, 13.73], [-7.79, 7.98, 13.76], [-7.81, 7.67, 16.01], [-9.46, 6.21, 15.91], [-9.2, 6.19, 18.06], [-7.8, 7.85, 18.19], [-4.67, 1.56, 7.29], [-6.22, 0.0, 7.02], [-6.23, 0.0, 9.21], [-4.67, 1.56, 9.4], [-4.67, 1.56, 11.57], [-6.23, 0.0, 11.57], [-3.09, 9.17, 13.73], [-4.64, 1.37, 13.75], [-4.61, 1.7, 15.98], [-6.18, 0.15, 15.92], [-3.17, 9.3, 17.97], [-4.63, 1.46, 18.14], [-4.67, 4.67, 7.29], [-6.22, 3.12, 7.02], [-6.23, 3.12, 9.21], [-4.67, 4.67, 9.4], [-4.67, 4.67, 11.57], [-6.23, 3.11, 11.57], [-6.03, 3.12, 13.73], [-4.67, 4.85, 13.78], [-4.69, 4.57, 16.05], [-6.34, 3.09, 15.95], [-6.0, 3.13, 18.07], [-4.61, 4.76, 18.23], [-4.67, 7.79, 7.29], [-6.22, 6.23, 7.02], [-6.23, 6.23, 9.21], [-4.67, 7.79, 9.4], [-4.67, 7.79, 11.57], [-6.23, 6.23, 11.57], [-6.39, 6.24, 13.73], [-4.85, 7.81, 13.75], [-4.54, 7.82, 15.98], [-6.09, 6.27, 15.93], [-6.25, 6.24, 18.09], [-4.77, 7.87, 18.15], [-1.55, 1.56, 7.29], [-3.11, 0.0, 7.02], [-3.11, 0.0, 9.21], [-1.56, 1.56, 9.4], [-1.56, 1.56, 11.57], [-3.11, 0.0, 11.57], [-2.91, 0.01, 13.73], [-1.56, 1.75, 13.76], [-1.59, 1.42, 15.99], [-0.12, 9.31, 15.92], [0.06, 9.29, 18.05], [-1.55, 1.62, 18.15], [-1.55, 4.67, 7.29], [-3.11, 3.12, 7.02], [-3.11, 3.12, 9.21], [-1.56, 4.67, 9.4], [-1.56, 4.67, 11.57], [-3.11, 3.11, 11.57], [-3.28, 3.12, 13.73], [-1.74, 4.69, 13.72], [-1.41, 4.71, 15.92], [-2.97, 3.16, 15.95], [-3.13, 3.13, 18.08], [-1.56, 4.73, 18.08], [-1.55, 7.79, 7.29], [-3.11, 6.23, 7.02], [-3.11, 6.23, 9.21], [-1.56, 7.79, 9.4], [-1.56, 7.79, 11.57], [-3.11, 6.23, 11.57], [-3.11, 6.41, 13.74], [-1.35, 7.77, 13.71], [-1.69, 7.77, 15.9], [-3.12, 6.1, 15.93], [-3.17, 6.4, 18.06], [-1.53, 7.77, 18.05], [-10.89, 1.56, 7.29], [-12.45, 0.0, 7.02], [-12.46, 0.0, 9.21], [-10.9, 1.56, 9.4], [-10.9, 1.56, 11.57], [-12.46, 0.0, 11.57], [-0.17, 0.01, 13.74], [-11.08, 1.58, 13.73], [-10.76, 1.6, 15.94], [-12.32, 0.04, 15.94], [2.92, 9.31, 18.09], [-10.98, 1.61, 18.1], [-10.89, 4.67, 7.29], [0.01, 3.12, 7.02], [0.0, 3.12, 9.21], [-10.9, 4.67, 9.4], [1.56, 4.67, 11.57], [0.0, 3.11, 11.57], [0.0, 3.3, 13.74], [-10.69, 4.66, 13.73], [1.44, 4.66, 15.93], [-0.03, 2.98, 15.93], [0.08, 3.24, 17.99], [-10.77, 4.66, 18.07], [1.56, 7.79, 7.29], [0.01, 6.23, 7.02], [0.0, 6.23, 9.21], [1.56, 7.79, 9.4], [1.56, 7.79, 11.57], [0.0, 6.23, 11.57], [0.02, 6.06, 13.74], [1.59, 7.61, 13.76], [1.6, 7.91, 16.01], [0.03, 6.38, 15.92], [0.08, 6.1, 17.99], [1.57, 7.66, 18.18], [-4.26, 5.01, 37.78], [-6.95, 4.12, 37.78], [-4.98, 2.7, 36.12], [-7.78, 1.76, 34.96], [-5.59, 4.57, 33.94], [-8.41, 3.63, 32.78], [-6.43, 2.24, 31.15], [-3.5, 3.17, 31.09], [-5.62, 4.6, 27.73], [-8.29, 3.64, 27.69], [-6.32, 2.25, 26.05], [-3.53, 3.18, 24.88], [-6.97, 4.15, 23.88], [-4.16, 5.04, 22.74], [-7.71, 1.81, 21.26], [-5.01, 2.79, 21.09], [-9.86, 3.15, 37.78], [-0.1, 2.25, 37.78], [-10.58, 0.83, 36.12], [2.18, 9.24, 34.96], [-11.2, 2.7, 33.94], [-1.56, 1.76, 32.78], [-12.04, 0.37, 31.15], [-9.1, 1.3, 31.09], [-11.22, 2.73, 27.73], [-1.44, 1.77, 27.69], [-11.92, 0.38, 26.05], [-9.14, 1.31, 24.86], [-0.08, 2.25, 23.85], [-9.79, 3.19, 22.71], [2.37, 9.29, 21.06], [-10.35, 0.72, 21.03], [-3.01, 1.28, 37.78], [-5.7, 0.38, 37.78], [-0.62, 8.3, 36.12], [-3.42, 7.37, 34.96], [-4.35, 0.83, 33.94], [-4.05, 9.23, 32.78], [-2.07, 7.85, 31.15], [0.86, 8.77, 31.09], [-4.37, 0.86, 27.73], [-3.93, 9.24, 27.69], [-1.96, 7.86, 26.05], [0.87, 8.8, 24.86], [-5.67, 0.36, 23.86], [-2.89, 1.33, 22.73], [-3.28, 7.29, 21.0], [-0.47, 8.47, 20.96], [-5.5, 8.75, 37.78], [-8.19, 7.86, 37.78], [-6.22, 6.44, 36.12], [-9.03, 5.5, 34.96], [-6.84, 8.31, 33.94], [-9.65, 7.37, 32.78], [-7.68, 5.98, 31.15], [-4.74, 6.9, 31.09], [-6.86, 8.34, 27.73], [-9.54, 7.37, 27.69], [-7.56, 5.99, 26.05], [-4.76, 6.9, 24.89], [-8.17, 7.85, 23.87], [-5.33, 8.74, 22.74], [-9.08, 5.59, 20.99], [-6.16, 6.42, 21.03], [1.35, 6.88, 37.78], [-1.34, 5.99, 37.78], [0.63, 4.57, 36.12], [-2.18, 3.63, 34.96], [0.01, 6.44, 33.94], [-2.8, 5.5, 32.78], [-0.83, 4.11, 31.15], [-10.35, 5.03, 31.09], [-0.01, 6.47, 27.73], [-2.69, 5.5, 27.69], [-0.71, 4.12, 26.05], [-10.38, 5.07, 24.85], [-1.33, 6.0, 23.85], [1.46, 6.96, 22.69], [-2.23, 3.57, 21.0], [0.57, 4.57, 21.05]], "relaxed_positions_A": [[-7.78, 1.56, 7.29], [-9.34, 0.0, 7.02], [-9.34, 0.0, 9.21], [-7.78, 1.56, 9.4], [-7.79, 1.56, 11.57], [-9.34, 0.0, 11.57], [-9.32, 0.13, 13.72], [-7.62, 1.57, 13.72], [-7.97, 1.58, 15.9], [-6.18, 9.19, 15.91], [-9.51, 0.04, 18.03], [-7.79, 1.54, 18.06], [-7.78, 4.67, 7.29], [-9.34, 3.12, 7.02], [-9.34, 3.12, 9.21], [-7.78, 4.67, 9.4], [-7.79, 4.67, 11.57], [-9.34, 3.11, 11.57], [-9.34, 2.97, 13.73], [-7.76, 4.5, 13.79], [-7.76, 4.74, 16.03], [-9.38, 3.28, 15.9], [-9.26, 3.11, 17.98], [-7.68, 4.59, 18.27], [-7.78, 7.79, 7.29], [-9.34, 6.23, 7.02], [-9.34, 6.23, 9.21], [-7.78, 7.79, 9.4], [-7.79, 7.79, 11.57], [-9.34, 6.23, 11.57], [-9.13, 6.21, 13.7], [-7.82, 7.98, 13.78], [-7.81, 7.75, 16.01], [-9.42, 6.19, 15.9], [-9.2, 6.15, 18.06], [-7.86, 7.83, 18.24], [-4.67, 1.56, 7.29], [-6.22, 0.0, 7.02], [-6.23, 0.0, 9.21], [-4.67, 1.56, 9.4], [-4.67, 1.56, 11.57], [-6.23, 0.0, 11.57], [-3.1, 9.21, 13.75], [-4.65, 1.37, 13.76], [-4.61, 1.65, 15.98], [-6.24, 0.17, 15.91], [-3.23, 9.26, 17.97], [-4.72, 1.54, 18.2], [-4.67, 4.67, 7.29], [-6.22, 3.12, 7.02], [-6.23, 3.12, 9.21], [-4.67, 4.67, 9.4], [-4.67, 4.67, 11.57], [-6.23, 3.11, 11.57], [-6.02, 3.11, 13.7], [-4.7, 4.87, 13.78], [-4.75, 4.63, 16.03], [-6.33, 3.06, 15.92], [-6.02, 3.17, 18.06], [-4.57, 4.71, 18.25], [-4.67, 7.79, 7.29], [-6.22, 6.23, 7.02], [-6.23, 6.23, 9.21], [-4.67, 7.79, 9.4], [-4.67, 7.79, 11.57], [-6.23, 6.23, 11.57], [-6.45, 6.26, 13.7], [-4.8, 7.77, 13.77], [-4.51, 7.76, 15.99], [-6.17, 6.3, 15.9], [-6.23, 6.24, 18.08], [-4.81, 7.86, 18.17], [-1.55, 1.56, 7.29], [-3.11, 0.0, 7.02], [-3.11, 0.0, 9.21], [-1.56, 1.56, 9.4], [-1.56, 1.56, 11.57], [-3.11, 0.0, 11.57], [-2.87, -0.02, 13.71], [-1.59, 1.74, 13.79], [-1.62, 1.47, 16.03], [-0.09, 9.28, 15.89], [-0.1, 9.4, 18.03], [-1.53, 1.61, 18.26], [-1.55, 4.67, 7.29], [-3.11, 3.12, 7.02], [-3.11, 3.12, 9.21], [-1.56, 4.67, 9.4], [-1.56, 4.67, 11.57], [-3.11, 3.11, 11.57], [-3.35, 3.13, 13.71], [-1.73, 4.65, 13.7], [-1.4, 4.66, 15.87], [-3.04, 3.18, 15.92], [-2.99, 3.08, 18.06], [-1.52, 4.71, 18.05], [-1.55, 7.79, 7.29], [-3.11, 6.23, 7.02], [-3.11, 6.23, 9.21], [-1.56, 7.79, 9.4], [-1.56, 7.79, 11.57], [-3.11, 6.23, 11.57], [-3.1, 6.35, 13.74], [-1.39, 7.81, 13.69], [-1.74, 7.81, 15.84], [-3.08, 6.07, 15.92], [-3.21, 6.37, 18.03], [-1.58, 7.76, 18.02], [-10.89, 1.56, 7.29], [-12.45, 0.0, 7.02], [-12.46, 0.0, 9.21], [-10.9, 1.56, 9.4], [-10.9, 1.56, 11.57], [-12.46, 0.0, 11.57], [-0.2, 0.02, 13.7], [-11.05, 1.55, 13.75], [-10.74, 1.53, 15.97], [-12.37, 0.07, 15.91], [2.86, 9.32, 18.08], [-10.93, 1.59, 18.16], [-10.89, 4.67, 7.29], [0.01, 3.12, 7.02], [0.0, 3.12, 9.21], [-10.9, 4.67, 9.4], [1.56, 4.67, 11.57], [0.0, 3.11, 11.57], [-0.02, 3.24, 13.74], [-10.78, 4.68, 13.76], [1.38, 4.7, 15.97], [-0.0, 2.95, 15.92], [0.15, 3.19, 18.0], [-10.77, 4.67, 18.15], [1.56, 7.79, 7.29], [0.01, 6.23, 7.02], [0.0, 6.23, 9.21], [1.56, 7.79, 9.4], [1.56, 7.79, 11.57], [0.0, 6.23, 11.57], [-0.04, 6.1, 13.74], [1.58, 7.59, 13.76], [1.63, 7.86, 15.98], [-0.04, 6.4, 15.9], [0.1, 6.11, 17.98], [1.51, 7.72, 18.16], [-4.37, 5.08, 37.83], [-7.07, 4.19, 37.82], [-5.1, 2.77, 36.16], [-7.9, 1.83, 35.0], [-5.71, 4.64, 33.98], [-8.53, 3.7, 32.82], [-6.55, 2.31, 31.19], [-3.62, 3.24, 31.13], [-5.74, 4.67, 27.77], [-8.41, 3.71, 27.73], [-6.44, 2.32, 26.09], [-3.65, 3.25, 24.91], [-7.08, 4.21, 23.93], [-4.26, 5.12, 22.78], [-7.89, 1.92, 21.21], [-5.15, 2.87, 21.14], [-9.98, 3.22, 37.83], [-0.22, 2.32, 37.82], [-10.7, 0.9, 36.16], [2.06, 9.31, 35.0], [-11.32, 2.77, 33.98], [-1.68, 1.83, 32.82], [-12.16, 0.44, 31.19], [-9.22, 1.37, 31.13], [-11.34, 2.8, 27.77], [-1.56, 1.84, 27.73], [-12.04, 0.45, 26.09], [-9.25, 1.39, 24.92], [-0.21, 2.32, 23.9], [-9.91, 3.24, 22.77], [2.22, 9.31, 21.11], [-10.53, 0.8, 21.14], [-3.13, 1.35, 37.83], [-5.82, 0.45, 37.82], [-0.74, 8.38, 36.16], [-3.54, 7.44, 35.0], [-4.47, 0.9, 33.98], [-4.17, 9.3, 32.82], [-2.19, 7.92, 31.19], [0.74, 8.84, 31.13], [-4.49, 0.93, 27.77], [-4.05, 9.31, 27.73], [-2.08, 7.93, 26.09], [0.74, 8.87, 24.89], [-5.8, 0.45, 23.91], [-3.02, 1.4, 22.77], [-3.41, 7.42, 21.02], [-0.59, 8.51, 21.01], [-5.62, 8.82, 37.83], [-8.31, 7.93, 37.82], [-6.34, 6.51, 36.16], [-9.15, 5.57, 35.0], [-6.96, 8.38, 33.98], [-9.77, 7.44, 32.82], [-7.8, 6.05, 31.19], [-4.86, 6.97, 31.13], [-6.98, 8.41, 27.77], [-9.66, 7.44, 27.73], [-7.68, 6.06, 26.09], [-4.87, 6.98, 24.92], [-8.29, 7.92, 23.93], [-5.44, 8.86, 22.79], [-9.16, 5.64, 21.07], [-6.24, 6.51, 21.09], [1.23, 6.95, 37.83], [-1.46, 6.06, 37.82], [0.51, 4.64, 36.16], [-2.3, 3.7, 35.0], [-0.11, 6.51, 33.98], [-2.92, 5.57, 32.82], [-0.95, 4.18, 31.19], [-10.47, 5.1, 31.13], [-0.13, 6.54, 27.77], [-2.81, 5.57, 27.73], [-0.83, 4.19, 26.09], [-10.5, 5.14, 24.9], [-1.45, 6.06, 23.89], [1.32, 7.0, 22.75], [-2.34, 3.65, 21.05], [0.48, 4.62, 21.03]], "largest_force_eV_per_A": 0.071}, "run_times": ["structure search with the learned potential PET-MAD and D3 (224 atoms): 384 s on 16 vCPUs (AMD EPYC).", "r²SCAN+rVV10 relaxation of a slab in our DFT code, 5 runs (80 to 224 atoms): 200 to 3,977 s each on 16 vCPUs (Intel Xeon).", "r²SCAN+rVV10 single point of a slab in our DFT code (224 atoms): 694 s on 60 vCPUs (Intel Xeon).", "r²SCAN+rVV10 single point of a slab in our DFT code, 2 runs (80 to 144 atoms): 196 to 421 s each on 16 vCPUs (AMD EPYC, Intel Xeon)."]}